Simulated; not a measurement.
{"film": "amorphous InGaZnO₄", "defect": "one added H", "method": "Plane-wave PAW DFT in VASP 6.6.1, with the potentials In_d, Ga_d_GW, Zn, O and H, at 450 eV, in a periodic amorphous cell of about 72 metal atoms, made self-consistent at the one k-point (¼, ¼, ¼). Each run begins with a rough one in PBEsol, which in a charged cell gives a BRMIX warning, as it starts from neutral atoms. Every run is a single point at a structure that r²SCAN relaxed in our DFT code, in a cell that a learned potential had quenched. A defect's structure is a minimum from a search about one site. It needn't be the lowest there, nor its charge the stable one. The cell has one defect for about 100 O, and a uniform background cancels any charge. Its O are matched to the perfect film's by the least movement, which also names any vacant site, and a distance from the defect is from the nearest of that site and its H. r²SCAN and LAK are meta-GGAs, and HSE06 is a screened hybrid. A quadrupole coupling, as NMR sees it, is C_Q = eQV_zz/h, where V_zz is the largest principal value in size of the electric field gradient at the nucleus, with the atoms at rest and no spin. η is that tensor's asymmetry, from 0 to 1, and near 1 the sign of C_Q means little. Q is 2.85783 for ²H, −25.58 for ¹⁷O, 772 for ¹¹⁵In, 107 for ⁷¹Ga and 122 for ⁶⁷Zn, in mb (Pyykkö, Mol. Phys. 116, 1328, 2018), the last good to 8%. The cores are frozen, so their polarisation is left out. The atoms described are any H, any hydroxyl's O, the nearest metal to any H on metal and, where electrons are trapped, the nearby metal or pair of metals whose spheres gain most s electrons in r²SCAN. Beside an H, those must also match the metals that hold the electrons in our DFT code. If that leaves no O or no metal, the most changed one is added, which is that within 4 Å whose 1s level the defect moves most, up or down. In, Ga and Zn count as bonded to O within 2.65, 2.35 and 2.5 Å, and to H within 2.45, 2.2 and 2.25, and H to O within 1.3.", "film's_making": "The film is modelled by 8 cubic, periodic and stoichiometric cells of 168 atoms, with no surface and no hydrogen of their own. A learned potential cooled each from a melt, at 10 K/ps from 1,900 to 700 K, at no pressure. r²SCAN relaxed the cells to zero pressure, though a cube keeps a shear stress of about 1 GPa, and aged them: it put a vacancy (neutral, and +2) or a proton at each O, or a hydride beside each metal atom, relaxed, undid that and relaxed again, and kept any form that was over 0.04 eV lower with no O–O or metal–metal bond. A wider search can still find lower ones. A sputtered or ALD film isn't made so, and its structure may differ.", "known_errors": "Against PySCF's r²SCAN with all electrons in 11 small molecules, the gradients at In, Ga and Zn were on average 10 to 12% too small with the usual potentials, and 2 to 4% with semicore ones, which free the next s and p shells. With either they were about 4% too small at O, and 3% too large at H. In four cells of amorphous InGaZnO₄, semicore potentials raised In's by 10%, Ga's by 9% and Zn's by 4%. No value here is corrected for that. In five defects' cells with the usual potentials, a cutoff of 600 eV or four k-points moved an element's in r²SCAN by under 1% on average. No larger cell was tried, and no second code has repeated a film.", "lab_check": "Against seven measured couplings of Zn, Ga and O in crystalline oxides and hydroxides, r²SCAN's median miss was 20%, which misses our bar of 15%, LAK's 20% and HSE06's 18%. r²SCAN's were 20 to 26% too small at three Ga, 43% at the one Zn, and up to 17% too large at three O. With semicore potentials, which we tried afterwards, its median miss was 18%. We found none at In or H, or in a film.", "series": "Quadrupole couplings: added H atoms in amorphous InGaZnO₄", "cell": {"name": "cell 2, site 132", "atoms_with_no_defect": "In24 Ga24 Zn24 O96", "side_Å": 12.93, "film's_density_g/cm³": 5.84}, "charge": "−1", "hydrogen_is": "H on metal", "atoms_within_4_Å_of_the_defect_or_described_below,_by_their_numbers_in_this_cell,_xyz_in_Å": "H 168: 0.00 0.00 0.00; Zn 65: -0.88 1.21 -0.75; Zn 59: 1.35 -0.89 -0.44; In 1: 0.75 1.49 1.94; O 156: 1.84 1.84 0.25; O 92: 0.36 -2.32 -1.36; O 117: 0.11 -0.34 2.75; O 141: -1.15 2.34 1.09; O 114: -2.38 0.43 -1.65; O 167: 2.40 -1.53 1.02; O 132: -2.81 0.06 1.14; O 123: 0.29 2.16 -2.12; O 95: 2.44 -0.04 -1.84; Ga 35: 2.09 1.77 -1.78; O 79: -0.59 -2.93 1.47; Zn 58: -2.24 -1.78 1.71; Ga 39: -0.29 -3.54 -0.24; In 3: 1.22 -2.15 2.64; Ga 25: -3.64 -0.45 -0.58; Ga 47: -2.71 1.69 1.94; Zn 71: 0.32 -1.97 -3.21", "about_this_form": ["This form came from a search for H on metal, which usually isn't the lowest at this charge: in r²SCAN a hydroxyl beside a metal–metal bond is often lower."], "nuclei": [{"nucleus": "²H of atom 168", "is": "an H on metal", "neighbours_(and_how_many_O_each_metal_has)": "Zn at 1.67 Å (3 O), Zn at 1.68 Å (3 O); nearest O at 2.61 and 2.72 Å", "C_Q_MHz": {"r²SCAN": 0.069, "LAK": 0.071, "HSE06": 0.072}, "η": {"r²SCAN": 0.23, "LAK": 0.23, "HSE06": 0.23}}, {"nucleus": "¹⁷O of atom 156", "is": "the most changed O within 4 Å", "neighbours_(and_how_many_O_each_metal_has)": "Ga at 2.04 Å (5 O), In at 2.05 Å (5 O), In at 2.18 Å (6 O)", "from_the_defect_Å": 2.61, "in_the_perfect_film": "Zn at 1.98 Å (4 O), Zn at 2.01 Å (4 O), In at 2.09 Å (5 O), Ga at 2.28 Å (5 O)", "moved_from_there_Å": 1.23, "in_the_perfect_film_in_r²SCAN": {"C_Q_MHz": -2.79, "η": 0.32}, "C_Q_MHz": {"r²SCAN": -4.82, "LAK": -4.54, "HSE06": -5.0}, "η": {"r²SCAN": 0.65, "LAK": 0.63, "HSE06": 0.67}}, {"nucleus": "⁶⁷Zn of atom 65", "is": "the nearest metal to an H on metal", "neighbours": "O at 1.92, 2.03 and 2.18 Å; H at 1.67 Å; nearest metal Zn at 3.07 Å", "from_the_defect_Å": 1.67, "in_the_perfect_film": "O at 1.90, 1.98, 2.10 and 2.19 Å; nearest metal Ga at 3.10 Å", "moved_from_there_Å": 0.1, "in_the_perfect_film_in_r²SCAN": {"C_Q_MHz": -31.8, "η": 0.63}, "C_Q_MHz": {"r²SCAN": 16.1, "LAK": 16.5, "HSE06": -16.7}, "η": {"r²SCAN": 0.99, "LAK": 0.96, "HSE06": 0.99}}], "other_atoms_within_4_Å": {"columns": "the atom (and its neighbours), its distance from the defect in Å, C_Q in MHz in the perfect film in r²SCAN, the same here in r²SCAN, LAK and HSE06, and η here in r²SCAN", "rows": ["Zn 59 (3 O and 1 H, was 4 O) 1.68 19.7 -10.8 -10.8 -11.1 0.66", "In 1 (5 O) 2.56 304 -328 -326 -350 0.56", "O 92 (GaZn2) 2.72 5.00 5.13 4.70 5.32 0.70", "O 117 (In2Zn) 2.77 4.65 4.96 4.62 5.22 0.54", "O 141 (In2GaZn) 2.83 -2.20 -2.42 -2.36 -2.46 0.09", "O 114 (GaZn2) 2.93 4.85 4.75 4.33 4.99 0.28", "O 167 (In2Zn) 3.03 5.32 5.29 4.87 5.57 0.40", "O 132 (Ga2Zn) 3.03 4.26 4.48 4.23 4.60 0.51", "O 123 (Ga2Zn) 3.04 4.74 5.41 4.99 5.62 0.28", "O 95 (Ga2Zn) 3.06 4.69 5.02 4.64 5.26 0.72", "Ga 35 (5 O) 3.27 23.1 13.4 13.6 13.9 0.42", "O 79 (InGaZn2) 3.33 2.06 2.05 1.87 2.18 0.42", "Zn 58 (4 O) 3.33 16.2 17.3 17.9 17.8 0.68", "Ga 39 (4 O) 3.56 20.9 19.6 19.7 20.5 0.69", "In 3 (6 O) 3.62 124 108 107 117 0.71", "Ga 25 (5 O) 3.71 10.5 9.7 9.6 10.1 0.80", "Ga 47 (4 O) 3.74 8.6 8.5 8.5 8.8 0.82", "Zn 71 (4 O) 3.78 -24.3 -28.1 -28.3 -29.4 0.35"]}, "run_times": ["r²SCAN ground state, with core levels and field gradients, in VASP, 2 runs (168 to 169 atoms): 894 to 1,333 s each on 16 vCPUs (AMD EPYC, Intel Xeon).", "LAK ground state, with core levels and field gradients, in VASP (169 atoms): 1,160 s on 16 vCPUs (AMD EPYC).", "HSE06 ground state, with core levels and field gradients, in VASP (169 atoms): 3,362 s on 16 vCPUs (Intel Xeon)."]}